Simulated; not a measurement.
{"formula": "EuVO4", "space_group": "I4_1/amd", "property": "Mössbauer parameters", "of": {"nucleus": "151Eu"}, "method": {"name": "r²SCAN", "program": "dft", "known_error": "In our tests its isomer shifts missed 26 measured ones by 1.3 mm/s on average, of a range of 14."}, "notes": ["The parameters are for atoms at rest. Velocities are for the γ ray of 21.54 keV. The coupling is eQVzz, for the ground level's tabulated quadrupole moment Q of +903 mb (Stone, IAEA, INDC(NDS)-0833, 2021).", "The isomer shift is against EuF₃, from the density at the nucleus by a straight line that is fitted to the measured shifts of 26 sites. It spreads the shifts of Eu(II) about half as widely again as they are measured. For Eu(III) it has held only in oxides and a fluoride. Beside Cl and Br, r²SCAN left that ion partly divalent, and its shift 4 mm/s too low. We haven't compared this nucleus's calculated couplings with measured ones.", "Spin–orbit coupling is left out, which can move the gradients at and beside Eu. In our tests it moved some heavy elements' by next to nothing, and Bi's in Bi₂Se₃ by over half.", "The gradients are those of the magnetic state, whose order, uneven filling of the orbitals or slight distortion can give a site a gradient or an asymmetry that the structure's symmetry forbids.", "The line was fitted to shifts from −13.6 to +0.8 mm/s, so one outside that range may be further off.", "The remaining notes are on the crystal's structure and ground state.", "r²SCAN puts Eu's filled 4f levels too high, which narrows the gap of a compound of divalent Eu or closes it, and its volume can be 5% too small. It also binds trivalent Eu too weakly, by about 0.6 eV for each Eu atom beyond its usual error, in our test against measurement.", "Beside the open 4f shell of trivalent Ce, Eu or Yb, the gap in r²SCAN usually opens at the 4f levels, and was 4 to 8 times too narrow in our tests on five oxides.", "r²SCAN can choose the wrong magnetic order, or give one to a crystal that really has none."], "caution": "The crystal's structure or ground state is in some doubt; see the notes after the results.", "structure": {"origin_choice": 2, "cell": {"a": 7.247, "c": 6.36}, "sites": [["Eu", "4a", 0, 0.75, 0.125], ["V", "4b", 0, 0.25, 0.375], ["O", "16h", 0, 0.0685, 0.2036]], "relaxed_in": "r²SCAN", "starting_structure": "a calculated one from the Materials Project"}, "values": {"sites": {"Eu": {"isomer_shift_mm_per_s": 1.6, "quadrupole_coupling_mm_per_s": null}}}, "ground_state": {"method": "r²SCAN", "program": "dft", "energy_above_hull_meV_per_atom": 0, "magnetic_order": "ferromagnetic", "kind_of_order_is_decided_in_this_method": false}, "notes_on_the_results": {"notes": ["At Eu the calculation gives a quadrupole coupling eQVzz of +7.47 mm/s, from Vzz = +5.94 along c and η = 0.55, with Vzz in 10²¹ V/m².", "No quadrupole coupling is given as a value, since the f shell isn't half full, and this calculation can't be relied on for which of its orbitals are filled.", "No hyperfine field is given, since in our tests at Eu and Gd its contact part was 3 to 8 times the whole measured field.", "The remaining notes are on the crystal's structure and ground state.", "Its Eu has a moment of about 6 μB, which marks it as trivalent, or nearly so. The real trivalent ion has no moment in its ground state, since its orbital moment, which is left out here, cancels its spin. r²SCAN also puts its one empty majority-spin 4f level at or just above the Fermi level, which closes any real gap or makes it far too narrow.", "The magnetic order is undecided, since the lowest states are too close to rank with confidence.", "The gap depends on the order: in r²SCAN and on the same k-points, another state, with opposed spins and no net moment, has a gap that is 0.17 eV wider.", "A distortion to a lower symmetry strains the crystal by up to 0.5% and shifts atoms by up to 0.02 Å, which is averaged out in the structure that is given."]}, "run_times": {"this_property": ["r²SCAN single point with electric field gradients (12 atoms, 6×6×6 k-mesh, spin-polarised): 47 s on 4 vCPUs (AMD EPYC)."]}}